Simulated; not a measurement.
{"formula": "FePO4", "space_group": "Pna2_1", "property": "effective masses", "method": {"name": "r²SCAN+U without spin–orbit coupling or phonons, as the bare bands' conductivity masses, averaged over each edge's carriers at 300 K", "program": "The DFT code and BoltzTraP2 26.3.1"}, "notes": ["A carrier's mass is the harmonic mean over directions.", "The distance to the next band is the least at one k-point, among the states within 0.1 eV of the edge.", "The moments are held in their order, which a real crystal may have lost at 300 K. Another order, even of nearly the same energy, can halve or double a heavy mass.", "Values are capped at 50 mₑ. A heavier mass is only rough, and the interpolation's noise can make it far too light.", "These masses can depend strongly on the U, and with the same U two codes differed by a quarter in one of our tests. Real carriers in such a crystal may hop as small polarons, which are left out.", "Coordinates of k are in the reciprocal axes of the conventional cell.", "The remaining notes are on the crystal's structure and ground state.", "In our tests on oxides, the gap in r²SCAN with a U missed measured ones by 0.5 eV on average, and was about as often too wide as too narrow.", "r²SCAN+U can choose the wrong magnetic order, or give one to a crystal that really has none."], "caution": "Some of these results are doubtful; see the notes after them.", "values": {"electron_mass_mₑ": 42, "electron_masses_by_direction_mₑ": {"along b": 26, "along a": 31, "along c": "over 50"}, "electron_density_of_states_mass_mₑ": 21, "effective_density_of_conduction_states_at_300_K_per_cm3": 2.4e+21, "conduction_bottom_at": "zone-boundary point k = (0, 0.5, 0)", "distance_to_the_next_conduction_band_of_its_spin_eV": 0.0, "hole_mass_mₑ": 5.8, "hole_masses_by_direction_mₑ": {"along a": 4.0, "along c": 7.1, "along b": 7.7}, "hole_density_of_states_mass_mₑ": 8.1, "effective_density_of_valence_states_at_300_K_per_cm3": 5.8e+20, "valence_top_at": "near k = (0.21, 0.5, 0.2)", "distance_to_the_next_valence_band_of_its_spin_eV": 0.0}, "structure": {"cell": {"a": 10.32, "b": 5.142, "c": 7.138}, "sites": [["Fe", "4a", 0.1534, 0.188, 0], ["P", "4a", 0.0947, 0.686, 0.2493], ["O", "4a", 0.0477, 0.2571, 0.7935], ["O", "4a", 0.1118, 0.3956, 0.2054], ["O", "4a", 0.1365, 0.8421, 0.0764], ["O", "4a", 0.177, 0.7568, 0.4211]], "relaxed_in": "r²SCAN+U (U = 2.5 eV on Fe)", "starting_structure": "a calculated one from the Alexandria database"}, "ground_state": {"method": "r²SCAN+U", "program": "dft", "energy_above_hull_meV_per_atom": 27, "magnetic_order": "antiferromagnetic"}, "notes_on_the_results": {"notes": ["Electrons, whose edge lies at the zone-boundary point k = (0, 0.5, 0): 26.2 mₑ along b, 30.8 along a and 860 along c, with a harmonic mean of 41.8. Their density-of-states mass, with all bands and valleys, is 21.1 mₑ. At the edge's own wavevector, the next band of its spin lies 0.06 eV higher. Among the states within 0.1 eV of the edge, that vertical distance falls to zero.", "The valence band comes within 0.02 eV of its top at the zone-boundary point k = (0, 0.5, 0) too.", "The remaining notes are on the crystal's structure and ground state.", "The crystal lies 27 meV per atom above another structure of this formula, one from the Materials Project in space group P-1.", "Another structure of this formula, a measured one (COD 1518115) in space group P3_121, lies 10 meV per atom below the crystal."], "on_the_method": {"known_error": "We have no test on magnets or on bands as narrow as its electrons' and holes', whose masses depend strongly on the functional and the U, and whose real carriers often hop as small polarons."}}, "run_times": {"this_property": ["r²SCAN+U single point with band energies, 6 runs (24 atoms, 108 k-points, spin-polarised): from 29 s (bands at 1 k-point) to 2.6 min (bands at 320 k-points) on 16 vCPUs, summing to 9.2 min.", "BoltzTraP2, band interpolation and Boltzmann transport (24 atoms, 26 bands, 537 irreducible k-points): 13 s on 4 vCPUs (AMD EPYC).", "Together these used 2.5 vCPU-hours."]}}